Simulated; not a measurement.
{"formula": "Ga3Al", "space_group": "I4/mmm", "property": "orbital make-up of the electronic states", "method": {"name": "r²SCAN, with Löwdin's projections of the states", "program": "our DFT code", "known_error": "In our tests on 61 crystals, our DFT code and VASP agreed within 0.05 eV on a centre and 1 point on a share nine times in ten, but another choice of orbitals often changes a share by 10 to 60% of itself, and typically moves a centre by 0.1 eV, or by 0.3 for an early metal's d and 0.7 for a metal's p."}, "notes": ["Our DFT code projects the states on free atoms' orbitals, made orthogonal by Löwdin's method, and our own script averages over energy, so counts and shares are approximate.", "A shell's centre is the mean energy of the middle 80% of its filled states, over all its element's atoms, and its marks are the means around their 10% and 90% points. Its count includes its share of the bonds, so a formally empty shell has one too.", "Energies are from the Fermi level, and states are counted down to −17 eV. A shell may have gaps between its marks, so its centre is a mean and needn't be a level. Weight in a distant band can pull a mark far out, and the centre too.", "Densities of states are of both spins, and are converged to about 5%, except beside narrow peaks and in dips. Those at the Fermi level are averaged over about 0.1 eV, so beside a steep edge they take in its tail.", "The rest of the states lies in shells that aren't named, such as most elements' outer s, or in no orbital, as between the atoms."], "values": {"filled_shells": {"Ga 4s": {"electrons_per_atom": 1.2, "centre_eV": -5.38, "lower_mark_eV": -10.3, "upper_mark_eV": -1.0}, "Ga 4p": {"electrons_per_atom": 1.9, "centre_eV": -4.52, "lower_mark_eV": -9.5, "upper_mark_eV": -0.8}, "Al 3p": {"electrons_per_atom": 1.8, "centre_eV": -4.88, "lower_mark_eV": -10.0, "upper_mark_eV": -0.9}}, "states_at_the_fermi_level_per_eV_per_atom": 0.36, "mean_states_per_eV_per_atom_in_ranges_from_the_fermi_level": {"−1.5 to 0 eV": 0.35, "−0.3 to 0 eV": 0.35, "0 to 0.3 eV": 0.35, "0 to 1.5 eV": 0.39}, "shares_at_the_fermi_level_percent": {"Ga 4p": 49, "Ga 4s": 24, "Al 3p": 15, "the rest": 12}, "states_at_the_fermi_level_per_eV_per_atom_of_its_element": {"Ga 4s": 0.11, "Ga 4p": 0.23, "Al 3p": 0.21}}, "structure": {"cell": {"a": 3.971, "c": 8.714}, "sites": [["Ga", "2a", 0, 0, 0], ["Ga", "4d", 0, 0.5, 0.25], ["Al", "2b", 0, 0, 0.5]], "relaxed_in": "r²SCAN", "starting_structure": "a calculated one from the Open Quantum Materials Database"}, "ground_state": {"method": "r²SCAN", "program": "our DFT code", "energy_above_hull_meV_per_atom": 128, "magnetic_order": "none"}, "notes_on_the_results": {"notes": ["Within 1.5 eV of the Fermi level the density of states, per eV and atom and averaged over about 0.1 eV, is highest (0.42) at +1.40 eV. Within 1.5 eV of the Fermi level it is lowest (0.33) at the lower end of that range."]}, "run_times": {"this_property": ["Our DFT code, r²SCAN single point with density of states (4 atoms, 10×10×10 k-mesh, 18×18×18 k-mesh for the density of states): 21 s on 4 vCPUs (Intel Xeon)."]}}